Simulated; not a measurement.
{"formula": "NaNbO3", "space_group": "Pbcm", "property": "a U for most anions' p and metals' d shells, and the gap", "method": {"name": "ACBN0, starting from the crystal as relaxed in r²SCAN", "program": "Octopus 16.4; Quantum ESPRESSO 7.5", "run_in": "PBEsol+U by ACBN0", "as_run": ["Octopus calculated a U, less its J, for each shell below, from its own orbitals and occupations by ACBN0, self-consistently in PBEsol, without spin or spin–orbit coupling and with no atom moved."], "by_quantity": ["band gap: PBEsol with ACBN0's U's"], "in_general": "ACBN0 gives most anions' p shells and most metals' filled or filling d shells a U, from their Hartree–Fock energy, self-consistently in PBEsol without spin–orbit coupling. Its orbitals aren't orthogonalised, which can change gaps by 1 eV. A magnet starts from its ground state's order, and its orbitals' states aren't searched. On 67 crystals, four magnetic, our tests missed measured gaps by 0.5 eV on average, and by up to 2.4. Octopus calculates the U's and the bands, and Quantum ESPRESSO checks the gap with the same U's. Our own scripts read the gaps from them."}, "notes": ["Octopus calculated a U, less its J, for each shell below, from its own orbitals and occupations by ACBN0, self-consistently in PBEsol, without spin or spin–orbit coupling and with no atom moved.", "The band edges were sought on the k-mesh, and at the ground state's own edges and nearest valleys."], "structure": {"cell": {"a": 5.503, "b": 5.579, "c": 15.452}, "sites": [["Na", "4c", 0.2582, 0.25, 0], ["Na", "4d", 0.2598, 0.2034, 0.25], ["Nb", "8e", 0.2438, 0.724, 0.1252], ["O", "4c", 0.6827, 0.25, 0], ["O", "4d", 0.1812, 0.7752, 0.25], ["O", "8e", 0.0411, 0.0449, 0.1079], ["O", "8e", 0.4579, 0.0337, 0.6428]], "relaxed_in": "r²SCAN", "starting_structure": "a measured one from the Crystallography Open Database"}, "values": {"band_gap_by_ACBN0_in_eV": 3.92, "mean_U_of_the_most_electronegative_anion's_p_shell_by_ACBN0_in_eV": 8.5}, "notes_on_the_results": {"notes": ["Hubbard U: Nb 4d 1.04, O1 2p 8.53, O2 2p 8.55, O3 2p 8.53 and O4 2p 8.56 eV. No other shell gets one. A state counts towards a U by its share on that shell, so the U is smaller, often by half, where the shell's band mixes with another.", "Band gap: those U's give 3.92 eV (Quantum ESPRESSO, which checks it, gives 3.97 eV). It is direct. In plain PBEsol, on the same structure, the gap is 2.44 eV."]}, "run_times": {"this_calculation": ["Octopus, PBEsol ACBN0 self-consistent DFT+U ground state with a second run without U (40 atoms, 32 k-points, 32×34×92 real-space grid): 4.0 h on 32 vCPUs (Intel Xeon)."]}}